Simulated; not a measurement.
{"material": "amorphous SiO₂/largely crystalline HfO₂ with an oxide layer of Sr, at 3.6×10¹⁴ cations/cm²", "family": "thinner and thicker dipole layers between amorphous silica and largely crystalline hafnia", "design": {"dopant": "Sr", "codopant": null, "share": 50, "cations": 4}, "added_cations_1e14_per_cm2": {"Sr": 3.63}, "method": "Learned potentials made this structure. NEP89 quenched the two films, and PET-MAD relaxed them, and then, with every mass set to 25 u, melted the middle of the stack at 5000 K, held it at 3200 K for 4.5 ps, cooled it to 1400 K in 9 ps and then to 100 K, and relaxed it. r²SCAN at 500 eV (PAW, Γ point, dipole correction) then relaxed it for up to 12 steps, towards 0.12 eV/Å. Atoms tagged 0 stayed where the potentials put them, and those tagged 2 moved as one body. The undoped stacks' and crystalline oxides' values were calculated beforehand in the DFT code, with the same PAW files. A threshold shift is the vacuum step of a blank, which is the same stack with a layer of HfO₂, less this stack's. The blank's layer has as many cations as this one. What HSE06 adds to the blank is taken from a blank with eight. No cell was tested for whether bonds still join the silica to the hafnia.", "check_against_measurements": "At this dose the method failed its check. With La, Al and Y, mean shifts from the blank were 0.165 V off, where predicting no shift gives 0.166, though the three came out in the measured order. From the stack with no layer, which wasn't the check's zero, they were 0.05 V off. The measured values were interpolated or scaled from other doses, and the other elements and quantities are unchecked at this one. Measured with Sr alone, in other stacks: the most negative of five caps of unknown dose (Kirsch et al., Applied Physics Letters, 2008), whose shifts were 0.25 to 0.6 V in size (Sivasubramani et al., VLSI Symposium 2007).", "limits": "There is no silicon channel, gate metal or fixed charge, and the layer was put at the interface by hand. The potentials have no explicit long-range electrostatics. PET-MAD's energies favour large dipoles more than r²SCAN's do, so it probably exaggerates differences between layers. The slab's free faces can set its gap. The melt's height is fixed by an assumed volume for each oxide, which the added thickness mostly repeats.", "note": "This is one small glass. Its step scatters from glass to glass by 0.6 to 1.2 V, depending on the layer, so only the mean of many is a prediction. A state's shares are as the DFT code divides it among the atoms, and another division would give other shares.", "zero_of_the_shifts": "The blank only adds HfO₂ to HfO₂, which should shift nothing, yet its vacuum step lies 0.21 ± 0.05 V from that of the stack with no layer, for an unknown cause. So the zero of these shifts is unsure by about that much, and those from the blank were mostly more negative than the measured ones.", "threshold_shift_of_all_cells_V": {"mean": -0.639, "standard_error": 0.076, "cells": 128, "mean_from_the_stack_with_no_layer": -0.425}, "r2SCAN": {"vacuum_step_hafnia_less_silica_eV": -0.049, "slab_gap_eV": 4.04, "highest_filled_state_shares": {"O": 0.96, "Si": 0.0, "Hf": 0.04, "Sr": 0.0}, "lowest_empty_state_shares": {"O": 0.67, "Si": 0.19, "Hf": 0.04, "Sr": 0.09}, "threshold_shift_V": -1.398, "largest_force_left_eV_per_angstrom": 0.057, "dopants": {"Sr": {"effective_coordination_number": 5.43, "oxygen_bond_angstrom": 2.535, "share_of_its_oxygens_on_Si": 0.38, "share_of_its_oxygens_on_Hf": 0.71}}, "Si_O_Si_bridges": 44, "oxygens_on_one_Si": 8, "O_O_bonds": 0}, "structure_from_the_learned_potentials": {"cell_angstrom": [10.5, 10.5, 28.0], "elements": "O Si O O O O Si O O O Si O O Si O O Si Si Si O O Si O O O Si Si O Si O O O Si O O Si Si O O Si O Si O Si O O O O Si Si O O Si O O Si O O Si O O O O O O O Si O O O Si O O O Hf O O O O O Hf O O Hf O O Hf O O O Hf O O O Hf O O O Hf O Hf O O O O O O O O O O O Hf O O Hf Hf Hf O O Hf O O Hf Hf Hf Hf Hf Hf Hf O O O Hf Hf Hf O O O O O O Hf O O O O Sr O Sr Sr Sr", "tags": "01001000101100110111010010110011010010011000100000010010000101110110111111221222111211221221211221211122211212222211212222212122211111112111121211111111", "positions_angstrom": [[7.891, 5.193, 6.443], [9.353, 1.732, 10.501], [6.822, 0.282, 8.173], [1.609, 0.13, 8.124], [1.8, 2.033, 10.316], [0.536, 1.276, 6.002], [8.693, 3.921, 7.107], [8.406, 7.182, 8.144], [6.739, 8.598, 15.816], [0.491, 7.145, 8.037], [8.937, 4.559, 10.227], [7.833, 1.76, 9.974], [2.058, 3.404, 5.493], [9.74, 7.282, 9.083], [9.734, 6.017, 10.22], [7.04, 8.959, 10.042], [4.563, 2.6, 8.382], [3.943, 8.948, 10.948], [5.187, 5.382, 13.906], [7.428, 4.515, 10.816], [5.439, 8.671, 7.876], [9.454, 9.329, 11.502], [3.94, 5.146, 5.354], [1.858, 6.798, 5.764], [2.76, 4.921, 9.899], [4.308, 0.776, 6.053], [6.178, 5.507, 11.033], [2.73, 9.593, 11.755], [6.03, 9.64, 9.027], [7.02, 7.79, 5.97], [5.223, 8.656, 11.964], [5.029, 8.885, 18.268], [7.302, 1.797, 8.439], [9.705, 8.622, 10.033], [4.41, 7.724, 5.609], [0.564, 7.515, 6.44], [6.748, 8.381, 11.524], [9.622, 7.086, 5.812], [4.414, 2.258, 5.304], [2.821, 3.298, 10.65], [9.568, 0.464, 11.507], [1.221, 1.483, 8.926], [6.127, 2.892, 8.48], [3.434, 6.524, 6.09], [5.158, 5.19, 12.251], [3.928, 3.719, 7.427], [5.436, 10.142, 5.696], [4.317, 1.161, 7.645], [8.194, 6.815, 6.564], [3.628, 3.622, 5.838], [8.135, 2.38, 7.155], [6.134, 4.282, 14.568], [0.884, 2.815, 6.422], [3.536, 6.479, 7.7], [10.139, 1.324, 9.156], [1.424, 10.497, 6.502], [8.848, 4.271, 8.668], [2.868, 0.084, 5.765], [5.616, 8.594, 6.26], [9.701, 3.286, 10.958], [0.703, 9.109, 6.183], [7.019, 6.813, 11.495], [2.693, 3.598, 12.174], [4.655, 9.955, 9.872], [10.112, 3.799, 6.334], [4.142, 2.712, 9.922], [3.743, 6.128, 9.287], [1.507, 2.741, 7.939], [5.291, 5.728, 9.678], [8.031, 8.992, 12.323], [5.39, 7.857, 15.481], [3.455, 7.478, 10.255], [4.06, 8.834, 15.468], [2.582, 7.582, 13.694], [10.19, 0.637, 21.166], [8.443, 10.021, 20.879], [10.122, 0.76, 19.004], [6.691, 9.699, 22.691], [8.441, 7.297, 20.687], [8.438, 2.048, 20.68], [10.078, 1.468, 15.39], [2.896, 3.199, 18.254], [0.006, 8.633, 12.502], [4.939, 8.552, 22.268], [10.318, 5.86, 18.966], [0.755, 8.004, 15.265], [1.439, 8.553, 22.272], [1.439, 4.775, 20.882], [1.587, 10.45, 17.252], [4.939, 10.022, 20.877], [8.439, 3.299, 22.266], [8.124, 4.122, 18.039], [8.44, 4.772, 20.88], [5.734, 6.926, 14.16], [8.507, 6.137, 18.11], [3.191, 2.006, 22.635], [3.194, 7.258, 22.644], [8.217, 5.707, 16.141], [6.69, 5.886, 21.171], [3.263, 0.68, 19.037], [1.606, 9.316, 13.416], [3.642, 5.314, 14.423], [4.937, 4.774, 20.88], [6.686, 7.258, 22.639], [6.689, 2.007, 22.634], [3.2, 5.878, 19.056], [8.901, 2.951, 14.732], [4.936, 7.299, 20.684], [1.787, 5.33, 16.499], [4.937, 2.048, 20.68], [10.186, 2.005, 22.638], [1.439, 10.023, 20.879], [3.189, 0.637, 21.165], [1.436, 7.301, 20.689], [0.992, 2.301, 16.447], [8.793, 2.397, 18.682], [8.441, 8.551, 22.27], [2.638, 6.943, 15.622], [3.188, 9.699, 22.692], [1.436, 2.05, 20.682], [4.938, 3.299, 22.266], [10.191, 9.698, 22.695], [10.187, 7.256, 22.648], [1.527, 4.836, 18.398], [10.189, 5.889, 21.174], [1.437, 1.662, 18.406], [1.438, 3.301, 22.268], [6.691, 0.636, 21.164], [3.188, 5.889, 21.172], [0.364, 8.876, 16.994], [0.16, 3.295, 18.698], [8.406, 1.773, 16.854], [6.7, 1.231, 18.996], [7.523, 3.754, 16.0], [4.828, 6.964, 18.563], [4.931, 2.129, 18.402], [6.689, 4.447, 22.693], [6.642, 6.256, 18.952], [2.337, 8.026, 17.359], [0.966, 0.512, 14.165], [4.738, 6.706, 16.521], [10.189, 4.446, 22.696], [3.553, 9.84, 17.331], [3.187, 4.447, 22.695], [5.727, 3.354, 17.116], [9.582, 10.054, 15.964], [4.425, 1.035, 16.764], [7.556, 9.939, 17.56], [9.171, 7.983, 17.586], [8.664, 7.68, 14.735], [2.221, 5.853, 12.203], [3.259, 3.184, 15.645]]}, "structure_after_r2SCAN": {"cell_angstrom": [10.5, 10.5, 28.0], "elements": "O Si O O O O Si O O O Si O O Si O O Si Si Si O O Si O O O Si Si O Si O O O Si O O Si Si O O Si O Si O Si O O O O Si Si O O Si O O Si O O Si O O O O O O O Si O O O Si O O O Hf O O O O O Hf O O Hf O O Hf O O O Hf O O O Hf O O O Hf O Hf O O O O O O O O O O O Hf O O Hf Hf Hf O O Hf O O Hf Hf Hf Hf Hf Hf Hf O O O Hf Hf Hf O O O O O O Hf O O O O Sr O Sr Sr Sr", "tags": "01001000101100110111010010110011010010011000100000010010000101110110111111221222111211221221211221211122211212222211212222212122211111112111121211111111", "positions_angstrom": [[7.891, 5.193, 6.443], [9.363, 1.735, 10.489], [6.822, 0.282, 8.173], [1.609, 0.13, 8.124], [1.786, 2.06, 10.315], [0.536, 1.276, 6.002], [8.693, 3.921, 7.107], [8.406, 7.182, 8.144], [7.2, 8.902, 15.677], [0.491, 7.145, 8.037], [8.985, 4.554, 10.226], [7.844, 1.775, 9.966], [2.058, 3.404, 5.493], [9.74, 7.282, 9.083], [9.754, 6.014, 10.193], [7.097, 9.083, 10.053], [4.563, 2.6, 8.382], [3.995, 8.935, 10.924], [5.629, 5.62, 13.91], [7.48, 4.488, 10.82], [5.439, 8.671, 7.876], [9.532, 9.339, 11.523], [3.94, 5.146, 5.354], [1.858, 6.798, 5.764], [2.793, 4.909, 9.924], [4.308, 0.776, 6.053], [6.272, 5.535, 10.956], [2.772, 9.598, 11.68], [6.03, 9.64, 9.027], [7.02, 7.79, 5.97], [5.286, 8.636, 11.918], [5.581, 9.166, 18.191], [7.302, 1.797, 8.439], [9.771, 8.604, 10.063], [4.41, 7.724, 5.609], [0.564, 7.515, 6.44], [6.826, 8.404, 11.499], [9.622, 7.086, 5.812], [4.414, 2.258, 5.304], [2.844, 3.287, 10.669], [9.59, 0.473, 11.491], [1.221, 1.483, 8.926], [6.127, 2.892, 8.48], [3.434, 6.524, 6.09], [5.352, 5.336, 12.276], [3.928, 3.719, 7.427], [5.436, 10.142, 5.696], [4.317, 1.161, 7.645], [8.194, 6.815, 6.564], [3.628, 3.622, 5.838], [8.135, 2.38, 7.155], [6.657, 4.565, 14.505], [0.884, 2.815, 6.422], [3.536, 6.479, 7.7], [10.138, 1.321, 9.135], [1.424, 10.497, 6.502], [8.848, 4.271, 8.668], [2.868, 0.084, 5.765], [5.616, 8.594, 6.26], [9.742, 3.277, 10.938], [0.703, 9.109, 6.183], [7.13, 6.864, 11.243], [2.836, 3.56, 12.204], [4.66, 9.962, 9.846], [10.112, 3.799, 6.334], [4.136, 2.68, 9.912], [3.767, 6.1, 9.281], [1.507, 2.741, 7.939], [5.312, 5.655, 9.639], [8.112, 8.968, 12.322], [5.855, 8.14, 15.385], [3.531, 7.455, 10.242], [4.523, 9.105, 15.376], [2.892, 7.751, 13.684], [10.791, 0.948, 21.103], [9.044, 10.332, 20.816], [10.703, 1.03, 18.909], [7.292, 10.01, 22.628], [9.042, 7.608, 20.624], [9.039, 2.359, 20.617], [10.583, 1.807, 15.305], [3.472, 3.48, 18.168], [0.096, 8.762, 12.589], [5.541, 8.863, 22.205], [10.905, 6.173, 18.91], [1.182, 8.362, 15.284], [2.04, 8.864, 22.209], [2.04, 5.086, 20.819], [2.17, 10.797, 17.138], [5.54, 10.333, 20.814], [9.04, 3.61, 22.203], [8.728, 4.415, 17.989], [9.042, 5.084, 20.817], [6.161, 7.179, 14.062], [9.085, 6.428, 18.08], [3.792, 2.317, 22.572], [3.796, 7.569, 22.581], [8.73, 6.025, 16.112], [7.291, 6.197, 21.108], [3.844, 0.969, 18.962], [1.771, 9.441, 13.433], [4.111, 5.538, 14.483], [5.539, 5.085, 20.817], [7.288, 7.569, 22.576], [7.29, 2.318, 22.57], [3.792, 6.174, 18.989], [9.453, 3.328, 14.656], [5.537, 7.61, 20.621], [2.256, 5.639, 16.49], [5.539, 2.359, 20.617], [10.787, 2.316, 22.576], [2.04, 10.334, 20.816], [3.79, 0.948, 21.102], [2.038, 7.612, 20.626], [1.526, 2.594, 16.348], [9.352, 2.664, 18.607], [9.042, 8.862, 22.207], [3.095, 7.235, 15.633], [3.79, 10.01, 22.629], [2.037, 2.361, 20.619], [5.539, 3.61, 22.202], [10.792, 10.009, 22.632], [10.788, 7.567, 22.585], [2.097, 5.13, 18.387], [10.79, 6.2, 21.11], [2.007, 1.965, 18.336], [2.039, 3.612, 22.205], [7.293, 0.947, 21.101], [3.79, 6.2, 21.109], [0.849, 9.262, 17.027], [0.738, 3.579, 18.638], [8.917, 2.107, 16.757], [7.306, 1.545, 18.932], [8.077, 4.068, 15.964], [5.421, 7.25, 18.514], [5.513, 2.412, 18.353], [7.29, 4.758, 22.63], [7.225, 6.543, 18.894], [2.814, 8.364, 17.325], [1.319, 0.74, 14.026], [5.248, 7.007, 16.461], [10.79, 4.757, 22.633], [4.096, 10.13, 17.268], [3.789, 4.758, 22.632], [6.276, 3.661, 17.08], [10.089, 10.412, 15.979], [5.067, 1.283, 16.712], [8.002, 10.257, 17.426], [9.652, 8.307, 17.537], [9.158, 7.972, 14.75], [2.709, 5.862, 12.355], [3.811, 3.394, 15.632]]}, "run_times": ["melt and quench of 2 cells with the learned potential PET-MAD, 64 runs (152 atoms): 2,214 to 6,472 s each on 4 vCPUs (AMD EPYC, Intel Xeon).", "r²SCAN relaxation, 128 runs (152 atoms): 79 to 532 s each on 16 vCPUs (AMD EPYC, Intel Xeon).", "HSE06 single point, 4 runs (152 atoms): 392 to 471 s each on 16 vCPUs (AMD EPYC)."]}